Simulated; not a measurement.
{"formula": "Rh2GeP", "space_group": "Pmc2_1", "property": "relaxed structure and formation energy", "method": {"name": "r²SCAN", "program": "dft", "known_error": "On compounds other than oxides and halides in our tests, it missed measured formation enthalpies by 0.06 eV per atom and volumes by 1.6% on average. Its competing phases and elements may have used any of our builds. Put on one zero, their energies agreed within 0.13 meV per atom in nine of ten, but about one magnetic run in fifty ended in another state."}, "notes": ["A learned potential took the relaxation's first steps, and DFT finished it. No distortion of lower symmetry was looked for, except any that an order of spins or orbitals brings, so the crystal may be unstable against one.", "The hull is built from a list of measured and predicted phases of these elements, in the same method. Most of those were relaxed by a learned potential and then loosely by DFT, which in a few left the potential's cell as it was.", "In our tests the cohesive energies of 22 transition metals missed by 0.4 eV per atom on average, and a compound carries its elements' errors in proportion.", "The states at the Fermi level are averaged over about 0.1 eV.", "A label such as Rh1 counts that element's sites, in the structure's order.", "The formation energy is relative to fcc Rh, diamond Ge and black P (measured enthalpies usually start from red P or else from white P, which lies higher)."], "values": {"formation_energy_eV_per_atom": -0.685, "energy_above_hull_meV_per_atom": 28, "cohesive_energy_eV_per_atom": 5.22, "band_gap_eV": 0.0, "states_at_fermi_level_per_eV_per_atom": 0.15, "unenhanced_sommerfeld_coefficient_mJ_per_K2_per_mol_of_atoms": 0.37, "density_g_per_cm3": 8.84, "volume_Å3_per_atom": 14.53, "magnetic_order": "none", "dimensions_of_bonding": 3, "is_polar": true, "nearest_neighbours_Å": {"Rh–P": 2.3, "Rh–Ge": 2.44}, "neighbours": {"Rh1": "4 P (2 at 2.36 and 2 at 2.62 Å), 2 Ge at 2.46 and 2.50 Å and 4 Rh (2 at 2.77 and 2 at 3.00 Å)", "Rh2": "2 P at 2.30 and 2.62 Å, 4 Ge (2 at 2.44 and 2 at 2.54 Å) and 4 Rh (2 at 2.85 and 2 at 3.00 Å)", "Ge": "6 Rh at 2.44 to 2.54 Å and 2 P at 2.89 Å", "P": "6 Rh (1 at 2.30, 2 at 2.36 and 3 at 2.62 Å) and 2 Ge at 2.89 Å"}, "shortest_distances_of_other_pairs_Å": {"Ge–Ge": 3.4}, "lowest_mixture_of_other_formulas": [{"formula": "Rh8Ge5P3", "space_group": "P1", "share_of_atoms": 0.8, "formation_energy_eV_per_atom": -0.686, "structure_is_from": "our own calculations"}, {"formula": "RhP2", "space_group": "P2_1/c", "share_of_atoms": 0.1, "formation_energy_eV_per_atom": -0.741, "structure_is_from": "the Materials Project"}, {"formula": "Rh2P", "space_group": "Fm-3m", "share_of_atoms": 0.1, "formation_energy_eV_per_atom": -0.844, "structure_is_from": "the Materials Project"}], "energy_above_that_mixture_meV_per_atom": 23}, "structure": {"cell": {"a": 3.482, "b": 6.088, "c": 5.482}, "sites": [["Rh", "2a", 0, 0.0339, 0], ["Rh", "2b", 0.5, 0.4355, 0.0202], ["Ge", "2a", 0, 0.3351, 0.702], ["P", "2b", 0.5, 0.1732, 0.3221]], "relaxed_in": "r²SCAN", "before_relaxation": {"source": "a calculated one from the Open Quantum Materials Database", "space_group": "Pmc2_1", "cell": {"a": 3.51, "b": 6.138, "c": 5.511}, "sites": [["Rh", "2a", 0, 0.039, 0], ["Rh", "2b", 0.5, 0.4379, 0.0089], ["Ge", "2a", 0, 0.3336, 0.6926], ["P", "2b", 0.5, 0.172, 0.313]]}}, "notes_on_the_results": {"notes": ["Through its 4 P, Rh1 shares edges with 4 Rh, and corners with 12 Rh (Rh–P–Rh 75 to 132°). Through its 2 P, Rh2 shares corners with 10 Rh (Rh–P–Rh 71 to 132°). That count leaves out Ge.", "The crystal lies 28 meV per atom above another structure of this formula, one from Alexandria in space group P2_1/c. That structure has a formation energy of −0.713 eV per atom and 14.4 Å³ per atom, and is listed with 16 atoms in its primitive cell. On its own mesh of k-points, that structure's gap is zero in r²SCAN.", "No lower state came from starting with parallel spins."]}, "run_times": {"relaxation_and_ground_state": ["The learned potential PET-MAD, first guess at the structure, which DFT may not use (8 atoms): 11 s on 4 vCPUs (Intel Xeon).", "r²SCAN single point, 5 runs (8 atoms): from 16 s (280 k-points, light settings) to 41 s (756 k-points) on 4 vCPUs (Intel Xeon), summing to 2.5 min.", "r²SCAN relaxation (8 atoms, 320 k-points, 6 steps): 16 s on 16 vCPUs (Intel Xeon).", "r²SCAN single point with band energies (8 atoms, 400 k-points, bands at 315 k-points): 15 s on 16 vCPUs (Intel Xeon).", "Together these used 19 vCPU-minutes."]}}